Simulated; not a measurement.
{"material": "amorphous W₅₈Ta₃₇Y₅", "family": "amorphous metals", "design": {"base": "W", "second": "Ta", "second_percent": 37, "third": "Y", "third_percent": 5, "fourth": null, "fourth_percent": 0}, "nominal_atomic_percent": {"Ta": 37.0, "W": 58.0, "Y": 5.0}, "method": "One cell of this glass, which learned potentials quenched from the melt and DFT then relaxed. One cell's values scatter about the glass's. So fast a quench leaves more disorder than a real glass has, and the composition may really crystallise or unmix. VASP then calculated the cells in r²SCAN at one k-point, without spin. A cell counts as relaxed if no force is over 0.15 eV/Å. For the moduli, our DFT code relaxed the atoms of this cell further, to a tolerance of 0.01 eV/Å, in r²SCAN at one k-point, at VASP's volume and with spin treated as in VASP. No atom moved by more than 0.03 Å. Our DFT code then relaxed the atoms again under each of six strains, at ±1%. A cell gives no moduli if an atom then moves by over 0.15 Å. One k-point is coarse for a metal, so a finer mesh could move the moduli either way. The moduli are Voigt's averages, an upper bound. Neighbours are counted within the mean of their solid-angle shells, and their means are over the atoms. The mean bond length is over all those pairs. The check against measurements used each kind of bond's median instead, and not this mean. The formation energy is from the elements' crystals and molecules, whose runs had their own cutoff and k-meshes, with no correction.", "check_against_measurements": {"summary": "Against measurements on amorphous metals, this method's mean error, and its root-mean-square error in a change, were: density 3% high and 9% (31 cases); Young's modulus 9% low and 17% (58 cases, and 2 with no value). Over amorphous materials of all sorts, they were 1% high and 2% for 50 bond lengths, and 1% high and 13% for 53 coordination numbers. No formation energy or thermal conductivity was compared. Magnetisations were compared almost only for alloys rich in Fe, Co and Ni. The spins start parallel, so a dilute alloy can keep a moment here and really be no ferromagnet, as Co₄₅Y₅₅ did, with 0.12 T. Moduli for which DFT relaxed the atoms under strain, as here, weren't compared with measurements. In those that were, a learned potential proposed how the atoms shift, which relaxes them less fully, and so gives stiffer values. So this record's method is probably further below measured moduli, on average, than that comparison shows.", "properties": {"density": {"bar": "missed, with an error in a change of 9%, against a bar of 5.5% and 80% for predicting no change", "least_change_taken_as_resolved": "10%"}, "Young's modulus": {"bar": "unchecked", "least_change_taken_as_resolved": "22%"}}}, "atoms_in_the_cell": {"Ta": 37, "W": 58, "Y": 5}, "density_g_per_cm3": 16.372, "youngs_modulus_gpa": 129.518, "mean_coordination": 12.72, "mean_bond_length_angstrom": 2.995, "formation_energy_ev_per_atom": 0.327, "bulk_modulus_gpa": 200.845, "shear_modulus_gpa": 46.505, "failures": [], "structure_from_the_learned_potential": {"cubic_cell_side_angstrom": 12.179, "positions_angstrom": {"Ta": [[8.146, 6.572, 2.432], [1.981, 3.848, 4.651], [10.138, 10.188, 3.841], [4.479, 10.02, 7.19], [5.509, 11.515, 2.782], [6.327, 11.224, 9.99], [4.611, 11.73, 12.165], [6.006, 4.529, 0.87], [8.984, 3.848, 1.41], [11.46, 10.77, 1.339], [6.967, 10.245, 0.284], [8.18, 5.839, 8.782], [10.245, 5.832, 6.883], [0.918, 11.907, 9.56], [3.561, 11.502, 9.628], [5.067, 2.048, 10.655], [3.602, 7.496, 8.474], [6.439, 8.241, 8.095], [11.423, 10.036, 10.983], [10.412, 0.347, 9.402], [3.583, 1.518, 4.031], [2.021, 10.363, 12.01], [4.823, 9.078, 10.679], [0.165, 2.668, 9.965], [8.665, 1.347, 6.961], [5.754, 5.974, 10.249], [10.507, 4.898, 10.836], [0.144, 5.98, 4.962], [7.843, 11.904, 4.682], [1.653, 2.278, 2.06], [6.416, 1.927, 2.936], [0.48, 0.023, 3.142], [7.025, 9.215, 5.321], [8.09, 4.15, 6.304], [9.797, 3.237, 8.618], [3.492, 6.728, 1.53], [6.573, 3.269, 8.465]], "W": [[2.771, 11.554, 2.025], [7.811, 1.226, 9.714], [2.53, 1.773, 8.74], [1.72, 8.996, 9.964], [3.722, 2.84, 6.758], [2.733, 0.121, 6.881], [11.846, 1.073, 7.393], [10.847, 5.907, 2.054], [7.501, 6.62, 5.64], [9.284, 11.838, 11.853], [5.333, 0.834, 8.032], [5.617, 6.839, 3.274], [10.157, 7.605, 9.908], [2.955, 6.415, 4.092], [8.905, 10.321, 9.584], [11.591, 3.312, 3.275], [9.896, 2.257, 11.405], [4.82, 7.409, 5.909], [2.776, 4.262, 0.276], [11.376, 9.931, 8.38], [7.053, 1.221, 0.297], [6.28, 7.481, 0.531], [3.402, 6.969, 11.166], [11.54, 8.468, 6.043], [9.094, 8.356, 7.43], [0.193, 10.978, 5.67], [7.675, 8.238, 10.428], [12.125, 0.634, 11.999], [5.277, 12.124, 5.564], [2.428, 1.506, 11.514], [7.315, 11.062, 7.423], [10.86, 3.198, 5.869], [7.029, 4.41, 3.548], [1.678, 9.937, 7.599], [7.758, 3.735, 10.916], [10.406, 1.44, 1.792], [10.564, 0.651, 4.679], [2.717, 10.982, 4.704], [12.11, 3.59, 0.499], [4.352, 1.877, 1.267], [8.817, 2.385, 4.075], [4.407, 9.231, 1.29], [2.163, 8.204, 5.813], [1.091, 1.477, 5.299], [3.996, 4.162, 2.652], [8.548, 11.762, 2.172], [7.213, 9.331, 2.732], [9.767, 7.632, 4.342], [4.297, 9.097, 3.907], [2.741, 5.568, 6.665], [6.318, 2.31, 5.68], [9.764, 10.904, 6.565], [4.93, 4.56, 5.089], [0.844, 3.724, 7.318], [8.385, 6.092, 11.864], [9.659, 5.036, 4.188], [1.232, 5.259, 2.323], [5.492, 5.475, 7.503]], "Y": [[0.499, 6.724, 8.461], [0.464, 6.973, 12.031], [3.012, 4.481, 9.497], [9.535, 8.658, 0.816], [0.914, 8.661, 3.006]]}}, "structure_relaxed_by_dft": {"cubic_cell_side_angstrom": 12.177, "positions_angstrom": {"Ta": [[8.179, 6.614, 2.466], [2.051, 3.881, 4.65], [10.142, 10.172, 3.898], [4.512, 9.965, 7.124], [5.462, 11.6, 2.652], [6.321, 11.217, 9.914], [4.575, 11.79, 12.082], [6.078, 4.584, 0.867], [9.006, 3.842, 1.475], [11.422, 10.902, 1.402], [6.88, 10.297, 0.273], [8.179, 5.855, 8.797], [10.274, 5.789, 6.901], [0.908, 11.895, 9.565], [3.569, 11.484, 9.538], [5.0, 2.104, 10.571], [3.564, 7.513, 8.511], [6.423, 8.18, 8.07], [11.413, 10.025, 10.986], [10.397, 0.339, 9.437], [3.598, 1.463, 3.963], [2.019, 10.433, 11.94], [4.827, 9.082, 10.683], [0.151, 2.656, 9.983], [8.72, 1.323, 6.972], [5.722, 6.024, 10.3], [10.506, 4.886, 10.786], [0.164, 5.986, 4.945], [7.868, 11.88, 4.7], [1.706, 2.349, 2.027], [6.479, 1.934, 2.897], [0.558, 0.089, 3.243], [7.137, 9.106, 5.319], [8.103, 4.07, 6.338], [9.781, 3.231, 8.621], [3.569, 6.753, 1.521], [6.576, 3.26, 8.467]], "W": [[2.695, 11.792, 1.87], [7.779, 1.229, 9.77], [2.41, 1.729, 8.649], [1.605, 8.95, 9.974], [3.722, 2.832, 6.752], [2.772, 0.03, 6.819], [11.844, 1.059, 7.424], [10.848, 5.937, 2.111], [7.529, 6.53, 5.678], [9.286, 11.848, 11.877], [5.314, 0.855, 7.94], [5.65, 6.803, 3.279], [10.132, 7.629, 9.968], [2.985, 6.399, 4.09], [8.87, 10.318, 9.597], [11.619, 3.263, 3.296], [9.864, 2.261, 11.437], [4.831, 7.361, 5.911], [2.802, 4.273, 0.299], [11.351, 9.953, 8.368], [7.039, 1.237, 0.296], [6.307, 7.538, 0.562], [3.355, 6.998, 11.161], [11.569, 8.424, 6.047], [9.096, 8.333, 7.474], [0.25, 10.927, 5.675], [7.629, 8.252, 10.427], [12.107, 0.672, 11.988], [5.3, 12.05, 5.447], [2.427, 1.463, 11.452], [7.182, 10.991, 7.362], [10.875, 3.147, 5.882], [7.066, 4.381, 3.558], [1.664, 9.873, 7.634], [7.767, 3.731, 10.934], [10.349, 1.419, 1.826], [10.62, 0.626, 4.753], [2.765, 10.926, 4.653], [12.034, 3.617, 0.567], [4.403, 1.984, 1.212], [8.859, 2.344, 4.105], [4.314, 9.316, 1.286], [2.158, 8.219, 5.789], [1.177, 1.523, 5.42], [4.039, 4.189, 2.653], [8.511, 11.709, 2.175], [7.113, 9.375, 2.708], [9.814, 7.598, 4.381], [4.315, 9.008, 3.888], [2.724, 5.575, 6.681], [6.329, 2.197, 5.65], [9.735, 10.88, 6.576], [4.988, 4.562, 5.151], [0.81, 3.767, 7.327], [8.419, 6.127, 11.856], [9.67, 4.987, 4.235], [1.251, 5.287, 2.32], [5.456, 5.484, 7.574]], "Y": [[0.457, 6.708, 8.444], [0.461, 6.966, 12.027], [2.938, 4.464, 9.511], [9.535, 8.724, 0.854], [0.912, 8.682, 2.954]]}}, "run_times": ["melt and quench on the learned potential PET-MAD-S 1.6, 6 runs (100 atoms): 3,498 to 9,955 s each on 4 vCPUs (AMD EPYC, Intel Xeon).", "tight r²SCAN relaxation in our DFT code, 6 runs (100 atoms): 35 to 88 s each on 16 vCPUs (AMD EPYC, Intel Xeon).", "r²SCAN relaxations in our DFT code at a strain of each sign, 24 runs (100 atoms): 67 to 186 s each on 16 vCPUs (AMD EPYC, Intel Xeon)."]}